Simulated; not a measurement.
{"formula": "CuMg30AlO32", "space_group": "P4/mmm", "property": "effective masses", "method": {"name": "r²SCAN without spin–orbit coupling or phonons, as the bare bands' conductivity masses, averaged over each edge's carriers at 300 K", "program": "The DFT code and BoltzTraP2 26.3.1"}, "notes": ["A carrier's mass is the harmonic mean over directions.", "The distance to the next band is the least at one k-point, among the states within 0.1 eV of the edge.", "A density-of-states mass gives the effective density of states at 300 K, and can lie under the conductivity mass where a band isn't parabolic.", "Values are capped at 50 mₑ. A heavier mass is only rough, and the interpolation's noise can make it far too light.", "The calculated cell is nearly 32 copies of a smaller one. That folds the bands, so the next band can be the same one, brought from another wavevector.", "The remaining notes are on the crystal's structure and ground state.", "r²SCAN binds monovalent Cu in oxides too weakly against divalent Cu and the metal, by about 0.1 eV for each Cu atom in our test against measurement. So it makes Cu₂O unstable against CuO and Cu, though the real one is stable.", "r²SCAN puts Cu's and Ag's filled d levels too high, so such a compound's gap is typically 0.8 to 1.5 eV too narrow, and can close."], "caution": "Some of these results are doubtful; see the notes after them.", "values": {"electron_mass_mₑ": 0.38, "electron_masses_by_direction_mₑ": {"in the ab plane": 0.38, "along c": 0.37}, "electron_density_of_states_mass_mₑ": 0.37, "effective_density_of_conduction_states_at_300_K_per_cm3": 5.7e+18, "distance_to_the_next_conduction_band_eV": 2.41, "hole_mass_mₑ": "over 50", "hole_masses_by_direction_mₑ": {"in the ab plane": "over 50", "along c": 48}, "hole_density_of_states_mass_mₑ": 15, "effective_density_of_valence_states_at_300_K_per_cm3": 1.4e+21, "distance_to_the_next_valence_band_eV": 0.08}, "structure": {"cell": {"a": 8.411, "c": 8.4}, "sites": [["Cu", "1a", 0, 0, 0], ["Mg", "1b", 0, 0, 0.5], ["Mg", "1d", 0.5, 0.5, 0.5], ["Mg", "2e", 0, 0.5, 0.5], ["Mg", "2f", 0, 0.5, 0], ["Mg", "4j", 0.2463, 0.2463, 0], ["Mg", "4k", 0.2488, 0.2488, 0.5], ["Mg", "8s", 0.2471, 0, 0.2478], ["Mg", "8t", 0.2484, 0.5, 0.2501], ["Al", "1c", 0.5, 0.5, 0], ["O", "2g", 0, 0, 0.2615], ["O", "2h", 0.5, 0.5, 0.2363], ["O", "4i", 0, 0.5, 0.2499], ["O", "4l", 0.2658, 0, 0], ["O", "4m", 0.2526, 0, 0.5], ["O", "4n", 0.2673, 0.5, 0], ["O", "4o", 0.2532, 0.5, 0.5], ["O", "8r", 0.2505, 0.2505, 0.2494]], "relaxed_in": "r²SCAN", "starting_structure": "a calculated one from the Materials Project"}, "ground_state": {"method": "r²SCAN", "program": "dft", "energy_above_hull_meV_per_atom": 31, "magnetic_order": "none"}, "notes_on_the_results": {"notes": ["Holes: 140 mₑ in the ab plane and 47.6 along c, with a harmonic mean of 86. Their density-of-states mass, with all bands and valleys, is 14.9 mₑ. At the edge's own wavevector, the next band lies 0.11 eV lower. Among the states within 0.1 eV of the edge, that vertical distance falls to about 0.08 eV.", "The gap of these bands, 1.84 eV, is well under HSE06's with spin–orbit coupling, 3.41, so their edges may be other states than the real ones, or have other shapes.", "The remaining notes are on the crystal's structure and ground state.", "Another structure of this formula, one from the Materials Project in space group P4/mmm too but with its atoms arranged differently, lies 6 meV per atom below the crystal."], "on_the_method": {"known_error": "We have no test on bands as narrow as its holes', whose masses depend strongly on the functional, and whose real carriers often hop as small polarons."}}, "run_times": {"this_property": ["r²SCAN single point with band energies, 5 runs (64 atoms, 3×3×3 k-mesh): from 16 s (bands at 18 k-points) to 3.1 min (bands at 320 k-points) on 16 vCPUs (AMD EPYC), summing to 7.6 min.", "BoltzTraP2, band interpolation and Boltzmann transport (64 atoms, 3 bands, 98 irreducible k-points): 2 s on 4 vCPUs (AMD EPYC).", "Together these used 2.0 vCPU-hours."]}}